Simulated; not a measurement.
{"what": "One H atom of 25 eV hits GaN(0001), with three Cl for every four top Ga atoms, along the normal, as an ion from a plasma would", "aimed_at": "a point 0.1 Å from the highest Ga atom", "series": "Other records change one of the energy, the projectile, the angle, the aim and the surface.", "method": "Born–Oppenheimer dynamics on r²SCAN forces from plane-wave PAW DFT in VASP, at a cutoff of 400 eV, with the PAW files N_GW_new, Ga_d_GW, H_GW and Cl_h, the Γ point, Gaussian smearing of 0.08 eV and no dipole correction. Our script moved the atoms by velocity Verlet, with a varying time step. The slab was relaxed in r²SCAN, to forces of 0.03 eV/Å, and starts at rest, with no thermal or zero-point motion. The H arrives as a neutral atom with 25 eV far from the surface, and stands for an ion that has been neutralised on its way in. It starts spin-polarised, and the total spin is free to change. The atoms at the slab's back are on weak springs, with friction and a mass of at least 16 daltons, so that they take up the shock as a deep solid would. Atoms over 4.1 Å to the side of the first contact have a weaker friction, which takes up what would have spread sideways, unless the projectile has touched them or they're off their sites. Spin-polarised states are tried as atoms come loose. They're also tried every 70 steps while a bond is broken. If a trial's state is lower, and the atom or group that gains the moment is loose, that gets the difference back as motion, having been pulled back by too high a state. Otherwise the difference is lost. Whatever comes clear of the slab is taken out of the cell, and its energy is corrected for the rest of its way by calculating it and the slab apart. The run ends 60 fs after the last atom had 1 eV or was on its way out, or at a limit of time or steps. It goes on for up to 510 fs after the hardest collision while a halogen, or a projectile heavier than He, is driven in and most of the energy is potential, since it may then rebound. If a bond has changed, an atom other than H is over 2 Å from its place, or the slab has gained or lost an atom, it's then relaxed with its back held, which is a sudden quench.", "surface": "The slab was cut from the bulk crystal, with 4 bilayers, and H on three in four of the back's N atoms, which fills its bands. The lowest 2 bilayers and those H are held. The best arrangements from annealing with the learned potential PET-MAD-S were at most 0.01 eV lower in DFT. The slab is undoped, so the field of the crystal's spontaneous polarisation isn't screened by carriers. In the pattern that was calculated for this cell, two Cl in three lean into uneven bridges. For this impact it was thickened by 5.1 Å of its crystal. The cell is Ga₇₂Cl₉N₇₂H₉, over 105 Å², and 16.7 Å thick. Here only 33 atoms count as its back, and the rest are free.", "known_errors": "This is one trajectory, and no yield or mean. The first collision changes smoothly with the aim and the energy, but what leaves and what damage stays can change wholly with a shift of a few tenths of an Å, as a real surface's vibrations would bring. The surface is undamaged, where one under a plasma is soon disordered. The electrons stay in their ground state, so an ion's neutralisation energy and any heating of the electrons are left out. Along the part of its path that lies no more than 1 Å outside the slab, Lindhard and Scharff's formula puts the projectile's loss to them at 1.7 eV (7% of its energy), which is only a rough guide for so slow an atom, and ignores the slab's gap, which should lessen it. The usual cells' sizes and frictions were tested with the learned potential NEP89 and a ZBL repulsion, on 780 impacts of Ar at 25 to 75 eV on 13 surfaces, against cells of about 800 to 1,500 atoms, which for the amorphous ones were wider but no deeper. The projectile's fate was the same in 97%, and the energy that it kept differed by a mean 0.4% of the impact's. Where either cell lost an atom off its top, both lost as many in about 70%. The counts of broken bonds differed by 28% of their mean. This sort of impact hasn't been checked against measurements.", "depths": "Depths count down from the host's top, which is the highest atom of its own elements in the slab at rest, outside any loose molecule, and are negative above that. Bonds are judged by distance.", "first_atoms_near_the_line_of_flight_in_r²SCAN": [{"atom": "Cl", "depth_Å": -1.8, "off_the_line_by_Å": 1.78, "bonded_to": "2 Ga", "its_shortest_bond_Å": 2.32, "Bader_charge_e": -0.59}, {"atom": "Cl", "depth_Å": -1.84, "off_the_line_by_Å": 1.85, "bonded_to": "2 Ga", "its_shortest_bond_Å": 2.3, "Bader_charge_e": -0.6}, {"atom": "Ga", "depth_Å": 0.0, "off_the_line_by_Å": 0.1, "bonded_to": "2 Cl and 3 N", "its_shortest_bond_Å": 1.95, "Bader_charge_e": 1.63}, {"atom": "N", "depth_Å": 0.74, "off_the_line_by_Å": 1.71, "bonded_to": "4 Ga", "its_shortest_bond_Å": 1.94, "Bader_charge_e": -1.57}], "outcome_in_r²SCAN": "The H is reflected, and keeps 23.57 eV (94.3% of its energy). Nothing else leaves within 89 fs. No bond is left broken or new.", "the_trajectory_in_r²SCAN": {"fs": 89, "steps": 124, "the_projectile's_greatest_depth_Å": -0.74, "its_closest_approaches_Å": {"Cl": 1.74, "Ga": 0.74, "N": 2.27}, "what_came_clear": [{"what": "H", "through": "the top", "clear_after_fs": 12, "kinetic_energy_far_away_eV": 23.57, "degrees_from_the_normal": 8, "turned_by_degrees": 172, "cost_of_the_rest_of_its_way_when_taken_out_eV": 0.03}], "greatest_kinetic_energy_of_one_of_the_slab's_atoms_eV": {"N": {"in_the_trajectory": 0.02, "from_a_head-on_collision_of_two_free_atoms": 6.26}, "Ga": {"in_the_trajectory": 1.48, "from_a_head-on_collision_of_two_free_atoms": 1.4}, "Cl": {"in_the_trajectory": 0.04, "from_a_head-on_collision_of_two_free_atoms": 2.69}}, "where_the_energy_is_at_the_end_eV": {"the_motion_of_all_that_left": 23.57, "the_motion_of_all_that_stayed": 0.28, "potential_energy": 1.24, "taken_up_by_friction": 0.01, "lost_by_the_total's_error": -0.12}, "some_steps": {"columns": ["fs", "the projectile's depth, Å", "its kinetic energy, eV", "its nearest atom, Å", "the slab's kinetic energy, eV", "the potential energy, eV"], "rows": [[0.1, -4.16, 25.03, "Cl 2.96", 0.0, -0.03], [1.0, -3.53, 24.98, "Cl 2.48", 0.0, 0.02], [2.0, -2.9, 24.75, "Cl 2.09", 0.0, 0.25], [2.9, -2.27, 24.31, "Cl 1.84", 0.0, 0.69], [3.8, -1.64, 24.59, "Ga 1.65", 0.0, 0.38], [4.7, -1.02, 19.39, "Ga 1.02", 0.01, 5.5], [5.4, -0.74, 0.53, "Ga 0.74", 0.29, 24.46], [6.3, -1.07, 19.9, "Ga 1.09", 1.35, 3.8], [7.3, -1.69, 23.15, "Ga 1.75", 1.48, 0.47], [8.2, -2.31, 22.88, "Cl 1.81", 1.5, 0.72], [10.1, -3.56, 23.54, "Cl 2.40", 1.5, 0.06], [11.1, -4.19, 23.6, "Cl 2.87", 1.49, 0.01], [52.8, null, null, null, 0.65, 0.88]]}}, "starting_structure": {"about": "36 atoms at and beneath the first contact, relaxed in r²SCAN. All places are in Cartesian Å, with x and y from the aim, and z from the host's top. The line of flight crosses x = y = 0 at z = 0.00.", "cell": [[-5.503, 9.531, 0.0], [-11.006, 0.0, 0.0], [0.0, 0.0, 30.7]], "r²SCAN_gap_on_these_k-points_eV": 2.55, "atoms": ["Cl -2.49 -1.64 2.10", "Cl -3.16 1.91 2.10", "Cl 1.28 -1.34 1.84", "Cl 0.23 1.76 1.80", "Cl 3.54 2.56 1.80", "Ga -0.09 -0.03 0.00", "Ga -2.90 -1.62 -0.04", "Ga -2.97 1.55 -0.04", "Ga 2.51 -1.64 -0.09", "Ga -0.16 -3.29 -0.09", "Ga 2.65 1.61 -0.12", "Ga -0.16 3.00 -0.13", "N -1.02 -1.64 -0.66", "N 4.36 -1.72 -0.66", "N -3.85 -0.06 -0.68", "N -1.21 -4.82 -0.73", "N 1.71 0.03 -0.74", "N -1.06 4.61 -0.74", "N -1.16 1.46 -0.75", "N 4.48 1.51 -0.75", "N 1.65 -3.24 -0.77", "N 1.65 3.12 -0.79", "Ga -1.08 -1.64 -2.64", "Ga -3.85 -0.05 -2.64", "Ga 1.67 -0.03 -2.69", "Ga -1.12 1.51 -2.69", "Ga 1.65 -3.23 -2.71", "Ga 1.65 3.12 -2.74", "N -2.91 -1.63 -3.31", "N -2.96 1.54 -3.31", "N -0.19 -3.24 -3.32", "N -0.17 -0.06 -3.33", "N 2.57 -1.63 -3.33", "N 2.60 1.54 -3.35", "N -0.19 3.09 -3.35", "Ga -0.18 -0.06 -5.28"]}, "run_times": ["r²SCAN relaxation in VASP (162 atoms): 3,050 s on 32 vCPUs (AMD EPYC).", "single points of a free atom or molecule in VASP, in several spin states (r²SCAN) (1 atoms): 30 s on 16 vCPUs (AMD EPYC).", "a leg of a r²SCAN trajectory in VASP, 3 runs (163 atoms): 4,963 to 7,768 s each on 32 vCPUs (AMD EPYC).", "single points in VASP (r²SCAN, r²SCAN+rVV10, PBEsol, RPBE), 2 runs (162 to 163 atoms): 408 to 846 s each on 32 vCPUs (AMD EPYC, Intel Xeon).", "single points of a free atom or molecule in VASP, in several spin states (r²SCAN, r²SCAN+rVV10, PBEsol, RPBE) (1 atoms): 65 s on 16 vCPUs (AMD EPYC).", "r²SCAN relaxation in VASP, after an impact (162 atoms): 1,311 s on 32 vCPUs (AMD EPYC).", "r²SCAN single point in VASP, with Bader's charges by critic2 (162 atoms): 350 s on 32 vCPUs (AMD EPYC)."]}